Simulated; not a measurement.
{"formula": "CaFe6Ga6", "space_group": "Immm", "property": "altermagnetism and spin splitting", "method": {"name": "r²SCAN", "program": "dft", "known_error": "Its classing of a given order agreed with a second analysis for all 137 antiferromagnets in our tests, so it is as sure as the calculated order and structure."}, "notes": ["The remaining notes are on the crystal's structure and ground state.", "r²SCAN puts the magnetic metals Cr, Fe and Co too low in energy beside many of their compounds, so one that has been made can seem unstable, most of all where that element is among its competing phases.", "r²SCAN can give a metal moments that are too large, or that the real one lacks, and can choose the wrong order."], "caution": "The crystal's structure or ground state is in some doubt; see the notes after the results.", "values": {"is_altermagnet": false, "largest_spin_moment_within_a_sphere_μB": 2.51, "best_other_order_less_best_altermagnet_meV_per_magnetic_atom": -99}, "structure": {"cell": {"a": 5.047, "b": 8.564, "c": 8.669}, "sites": [["Ca", "2a", 0, 0, 0], ["Fe", "4h", 0, 0.2532, 0.5], ["Fe", "8k", 0.25, 0.25, 0.25], ["Ga", "4g", 0, 0.3265, 0], ["Ga", "4i", 0, 0, 0.3432], ["Ga", "4j", 0.5, 0, 0.1833]], "relaxed_in": "r²SCAN", "starting_structure": "a calculated one from the Alexandria database"}, "ground_state": {"method": "r²SCAN", "program": "dft", "energy_above_hull_meV_per_atom": 43, "magnetic_order": "antiferromagnetic", "kind_of_order_is_decided_in_this_method": false}, "notes_on_the_results": {"notes": ["In the calculated order, spins are parallel out to 2.52 Å, and opposed in all of the Fe1–Fe1 pairs at 4.23 Å and in all of the Fe2–Fe2 pairs at 4.28 Å. An element's sites are numbered as they come in the structure. The real crystal's pattern can be another.", "It isn't an altermagnet, since a translation takes one spin's atoms to the other's, which makes the two spins' bands the same at every k-point. Of the orders that were searched, the best altermagnet lies 99 meV per Fe higher. That compares the best order of each sort on the structure and k-points of the search's rougher runs, and so leaves out what each gains by relaxing.", "The remaining notes are on the crystal's structure and ground state.", "The magnetic order is undecided, since the lowest states are too close to rank with confidence."]}}